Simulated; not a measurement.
{"formula": "SrCo2GeAs", "space_group": "I4mm", "property": "magnetic ground state among collinear orders", "method": {"name": "r²SCAN", "program": "dft", "known_error": "On metals of V to Ni other than oxides and halides in our tests, it told rightly whether a magnet has a net moment or is an antiferromagnet in 82 of 96, made strong magnets' net moments 14% too large on average, and gave moments to 13 of 22 that have no magnetic order. Its competing phases and elements may have used any of our builds. Put on one zero, their energies agreed within 0.13 meV per atom in nine of ten, but about one magnetic run in fifty ended in another state."}, "notes": ["The moments are spins alone, and a site's is that within a sphere whose radius is about 0.4 of its atom's shortest bond.", "r²SCAN puts the magnetic metals Cr, Fe and Co too low in energy beside many of their compounds, so one that has been made can seem unstable, most of all where that element is among its competing phases.", "Plain r²SCAN's moments in the antiferromagnetic metals that we tested were about right where the measured ones are large, but 1 to 2 μB too high where those are about 2 μB or less. Plain r²SCAN also gives moments, small or large, to many metals that have no magnetic order."], "caution": "Some of these results are doubtful; see the notes after them.", "values": {"magnetic_order": "antiferromagnetic", "kind_of_order_is_decided_in_this_method": true, "net_moment_μB_per_formula_unit": 0.0, "site_moments_μB": {"Co": [1.01, -1.01]}, "list_of_orders": [{"order": "spins opposed in none of the Co–Co pairs at 2.88 Å and all at 5.35 Å (0.7 μB on Co)", "energy_meV_per_magnetic_atom": -3.3}, {"order": "spins opposed in none of the Co–Co pairs at 2.88 Å and half at 5.35 Å (0.7 μB on Co)", "energy_meV_per_magnetic_atom": -3.1}, {"order": "parallel spins (0.7 μB on Co)", "energy_meV_per_magnetic_atom": 0}, {"order": "spins opposed in half of the Co–Co pairs at 2.88 Å and all at 5.35 Å", "energy_meV_per_magnetic_atom": 9.7}, {"order": "the ground state's order (spins opposed in half of the Co–Co pairs at 2.88 Å and none at 5.35 Å)", "energy_meV_per_magnetic_atom": 10.4}, {"order": "spins opposed in all of the Co–Co pairs at 2.88 Å and none at 5.35 Å", "energy_meV_per_magnetic_atom": 74}]}, "structure": {"cell": {"a": 4.044, "c": 10.887}, "sites": [["Sr", "2a", 0, 0, 0], ["Co", "4b", 0, 0.5, 0.2473], ["Ge", "2a", 0, 0, 0.3531], ["As", "2a", 0, 0, 0.6417]], "relaxed_in": "r²SCAN", "starting_structure": "a calculated one from the Open Quantum Materials Database"}, "ground_state": {"method": "r²SCAN", "program": "dft", "energy_above_hull_meV_per_atom": 80}, "notes_on_the_results": {"notes": ["By their coarse meshes of k-points, the list's energies can be several meV off.", "Spins are opposed in half of the Co–Co pairs at 2.86 Å and in all at 4.04 Å. The spins form alternating (110) layers, 2.9 Å apart.", "This is the lowest state found from 11 collinear starts. The list's distances and energies, per Co, are from rougher runs with fewer k-points, on the structure relaxed from parallel spins. With the two compared states relaxed and with the full k-points, this state lies 7.8 meV per Co below parallel spins. The order that is lowest in the list ends 4.8 meV per Co above this one. The list leaves out further states, from +10.1 up.", "In its magnetic order, a distortion strains the crystal by up to 1.4%, which is averaged out in the structure that is given."]}}